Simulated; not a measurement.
{"formula": "BaSr5Ca6", "space_group": "C2/m", "property": "relaxed structure and formation energy", "method": {"name": "r²SCAN", "program": "dft", "known_error": "On alloys and other crystals with few anions or none in our tests, it missed measured formation enthalpies by 0.05 eV per atom and volumes by 1.5% on average. Its competing phases and elements may have used any of our builds. Put on one zero, their energies agreed within 0.13 meV per atom in nine of ten, but about one magnetic run in fifty ended in another state."}, "notes": ["A learned potential took the relaxation's first steps, and DFT finished it. No distortion of lower symmetry was looked for, except any that an order of spins or orbitals brings, so the crystal may be unstable against one.", "The hull is built from a list of measured and predicted phases of these elements, in the same method. Most of those were relaxed by a learned potential and then loosely by DFT, which in a few left the potential's cell as it was.", "The states at the Fermi level are averaged over about 0.1 eV.", "A label such as Sr1 counts that element's sites, in the structure's order.", "The formation energy is relative to bcc Ba, fcc Sr (ferromagnetic in r²SCAN, unlike the real metal; the moments lower that metal by about 8 meV per Sr atom) and fcc Ca."], "caution": "Some of these results are doubtful; see the notes after them.", "values": {"formation_energy_eV_per_atom": 0.023, "energy_above_hull_meV_per_atom": 31, "cohesive_energy_eV_per_atom": 1.94, "band_gap_eV": 0.0, "states_at_fermi_level_per_eV_per_atom": 0.94, "unenhanced_sommerfeld_coefficient_mJ_per_K2_per_mol_of_atoms": 2.21, "density_g_per_cm3": 2.23, "volume_Å3_per_atom": 50.52, "magnetic_order": "antiferromagnetic", "kind_of_order_is_decided_in_this_method": true, "net_moment_μB_per_formula_unit": 0.0, "dimensions_of_bonding": 3, "is_polar": false, "nearest_neighbours_Å": {"Ca–Ca": 4.11, "Ba–Sr": 4.13, "Sr–Sr": 4.13}, "neighbours": {"Ba": "6 Sr at 4.13 Å and 6 Ca (4 at 4.19 and 2 at 4.20 Å) [cuboctahedron]", "Sr1": "6 Sr at 4.13 Å and 6 Ca (2 at 4.15 and 4 at 4.16 Å) [cuboctahedron]", "Sr2": "3 Ba at 4.13 Å, 3 Sr at 4.13 Å and 6 Ca at 4.18 Å [cuboctahedron]", "Sr3": "6 Sr (5 at 4.13 and 1 at 4.14 Å) and 6 Ca (2 at 4.14 and 4 at 4.16 Å) [cuboctahedron]", "Ca1": "6 Ca (2 at 4.11, 2 at 4.12 and 2 at 4.16 Å), 5 Sr (1 at 4.15, 2 at 4.16 and 2 at 4.18 Å) and 1 Ba at 4.20 Å [cuboctahedron]", "Ca2": "6 Ca (3 at 4.11, 1 at 4.12 and 2 at 4.16 Å), 5 Sr (1 at 4.14, 2 at 4.16 and 2 at 4.18 Å) and 1 Ba at 4.19 Å [cuboctahedron]"}, "lowest_mixture_of_other_formulas": [{"formula": "Sr2Ca", "space_group": "P-3m1", "share_of_atoms": 0.606, "formation_energy_eV_per_atom": -0.01, "structure_is_from": "our own calculations"}, {"formula": "Ca", "share_of_atoms": 0.298}, {"formula": "Ba13Sr2", "space_group": "P-1", "share_of_atoms": 0.096, "formation_energy_eV_per_atom": -0.022, "structure_is_from": "Alexandria"}], "energy_above_that_mixture_meV_per_atom": 31}, "structure": {"cell": {"a": 7.151, "b": 12.395, "c": 13.887, "beta": 99.94}, "sites": [["Ba", "2a", 0, 0, 0], ["Sr", "2d", 0, 0.5, 0.5], ["Sr", "4g", 0, 0.3334, 0], ["Sr", "4h", 0, 0.1668, 0.5], ["Ca", "4i", 0.2522, 0, 0.7487], ["Ca", "8j", 0.2484, 0.3321, 0.7487]], "relaxed_in": "r²SCAN", "before_relaxation": {"source": "a calculated one from the Alexandria database", "space_group": "C2/m", "cell": {"a": 7.113, "b": 12.286, "c": 13.575, "beta": 99.85}, "sites": [["Ba", "2a", 0, 0, 0], ["Sr", "2d", 0, 0.5, 0.5], ["Sr", "4g", 0, 0.3334, 0], ["Sr", "4h", 0, 0.1668, 0.5], ["Ca", "4i", 0.2531, 0, 0.7484], ["Ca", "8j", 0.248, 0.3318, 0.7485]]}}, "notes_on_the_results": {"notes": ["Another structure of this formula, one from Alexandria in space group Immm, lies 2 meV per atom above the crystal, which counts as a tie, and has nearly the same volume.", "DFT often gives a metal weak moments that the real one lacks, so this one's may not be real."]}, "run_times": {"relaxation_and_ground_state": ["The learned potential PET-MAD, first guess at the structure, which DFT may not use (12 atoms): 10 s on 4 vCPUs (AMD EPYC).", "r²SCAN single point, 2 runs (12 atoms): 25 s (60 k-points, light settings) and 87 s (24 k-points, spin-polarised) on 4 vCPUs (Intel Xeon).", "r²SCAN single point, 17 runs (spin-polarised, light settings): from 21 s (12 atoms, 64 k-points) to 2.6 min (24 atoms, 40 k-points) on 16 vCPUs, summing to 17 min.", "r²SCAN relaxation, 4 runs (spin-polarised): from 46 s (12 atoms, 75 k-points, 5 steps) to 78 s (24 atoms, 32 k-points, 5 steps) on 16 vCPUs (AMD EPYC), summing to 4.5 min.", "r²SCAN single point with band energies (24 atoms, 80 k-points, bands at 60 k-points, spin-polarised): 9.6 min on 16 vCPUs (Intel Xeon).", "Together these used 8.6 vCPU-hours."]}}